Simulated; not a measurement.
{"material": "amorphous Zr₅₁Ti₄₉ oxide", "nominal_atomic_percent": {"O": 66.67, "Ti": 16.33, "Zr": 17.0}, "how_its_cells_were_made": "The learned potential PET-MAD-S 1.6 cooled 6 melts of about 100 atoms (starting temperature 3400 to 4100 K) at 76 to 90 K/ps, with its pressure corrected to DFT's, to 45% of their starting temperature, and then to 300 K in a few ps. VASP, in r²SCAN+rVV10 without spin, then relaxed each glass's atoms and volume at 0 K. Springs kept the hot anions from pairing. So fast a quench leaves more disorder than a real glass has, and the composition may really crystallise or unmix.", "cell": "Number 2 of 6. One cell's values scatter about the glass's.", "atoms_in_the_cell": {"O": 66, "Ti": 16, "Zr": 17}, "structure": {"method": "A learned potential's quench, last relaxed in r²SCAN+rVV10 by our DFT code.", "cubic_cell_side_angstrom": 10.663, "positions_angstrom": {"O": [[3.17, 1.38, 5.94], [9.45, 5.91, 3.95], [2.76, 6.23, 0.65], [2.46, 2.59, 1.53], [1.31, 6.31, 3.27], [9.33, 4.65, 9.92], [1.97, 3.12, 4.25], [5.81, 2.9, 6.87], [5.17, 3.2, 3.83], [4.41, 8.02, 1.38], [0.95, 5.42, 8.26], [9.21, 9.97, 10.44], [8.81, 6.5, 1.15], [5.16, 3.16, 0.92], [6.12, 6.22, 0.73], [0.03, 4.82, 1.89], [5.77, 0.13, 5.82], [1.69, 10.62, 1.78], [1.11, 10.33, 9.43], [2.47, 8.65, 3.2], [0.48, 10.52, 7.01], [3.77, 10.38, 8.13], [3.33, 4.21, 7.32], [0.73, 5.58, 5.62], [3.62, 10.49, 0.1], [9.11, 7.45, 6.35], [0.81, 7.85, 7.02], [4.14, 4.95, 9.71], [8.15, 1.87, 0.37], [6.66, 8.08, 6.13], [3.72, 4.6, 2.3], [6.71, 4.14, 9.33], [5.45, 9.25, 3.17], [8.85, 5.06, 6.55], [2.87, 9.14, 6.07], [3.81, 0.94, 3.22], [8.66, 10.28, 5.47], [8.84, 1.4, 8.16], [7.52, 8.72, 1.14], [0.06, 1.84, 10.51], [5.56, 8.72, 9.69], [7.68, 2.16, 5.38], [9.12, 9.34, 8.0], [0.12, 8.65, 4.54], [5.48, 6.36, 3.15], [0.16, 7.45, 10.04], [7.61, 4.12, 1.1], [10.42, 8.33, 1.83], [5.7, 6.59, 8.41], [7.32, 4.58, 3.91], [6.61, 10.21, 8.19], [2.77, 7.54, 9.07], [6.15, 5.22, 6.05], [1.02, 2.49, 7.71], [1.48, 4.39, 10.33], [2.99, 2.57, 9.71], [5.84, 1.68, 9.04], [7.42, 0.47, 3.26], [6.03, 0.45, 0.57], [10.26, 2.81, 5.28], [9.65, 2.81, 2.8], [8.18, 7.2, 9.48], [7.55, 7.83, 3.66], [3.44, 6.59, 4.73], [9.69, 0.06, 2.42], [0.48, 0.51, 4.35]], "Ti": [[9.24, 8.09, 0.2], [4.01, 10.57, 6.32], [5.21, 10.57, 9.66], [2.04, 3.71, 8.46], [3.18, 4.1, 0.47], [6.41, 3.49, 5.15], [6.26, 7.79, 2.2], [9.97, 9.16, 6.24], [0.51, 9.78, 2.95], [3.39, 2.68, 3.17], [10.29, 5.99, 6.98], [1.47, 6.3, 9.84], [6.51, 2.62, 10.51], [10.19, 6.56, 2.45], [7.8, 5.45, 10.31], [9.92, 0.12, 8.84]], "Zr": [[5.22, 4.64, 7.84], [7.06, 1.31, 7.25], [6.0, 4.57, 2.32], [7.7, 6.32, 5.21], [2.03, 9.16, 8.07], [0.2, 4.25, 3.96], [1.19, 1.68, 5.88], [3.68, 9.93, 2.12], [4.55, 6.97, 10.17], [7.91, 0.07, 1.3], [1.91, 1.12, 0.05], [7.01, 8.25, 8.13], [6.88, 9.57, 4.6], [1.76, 7.45, 5.12], [9.2, 1.34, 4.09], [9.73, 3.32, 0.74], [3.35, 6.65, 2.75]]}}, "density": {"method": "The volume that VASP's r²SCAN+rVV10 gave after the learned potential's quench.", "known_error": "It was 4% from the measured density (root mean square) in 45 oxide glasses and dense films.", "g_per_cm3": 4.62}, "thermal_conductivity": {"method": "Calculated by the harmonic theory of Allen and Feldman, in r²SCAN+rVV10 without spin, by our plane-wave PAW DFT code. That relaxed the cell's atoms again at its volume, to 0.003 eV/Å, and found its force constants by perturbation theory, at 500 eV and Γ. They were interpolated to 4×4×4 wavevectors, with the long-ranged forces of the Born charges. A mode's diffusivity sums its couplings to the others by the heat flux, and we gave that sum's delta function a Gaussian's standard deviation of 1.2 meV, which is four spacings of the lower half of the modes. The modes have Bose–Einstein statistics, and the structure is frozen at every temperature. Anharmonicity, the long free paths of sound waves, any electrons' heat and a film's interfaces are left out.", "known_error": "It usually reads low, and it failed its check on films. For about 55 bulk oxide glasses at room temperature, it gave a median 0.8 of the measured value, and 0.65 to 1.1 for eight in ten. About a quarter of those were measured as diffusivities, which we multiplied by our own heat capacities. For 19 oxide and nitride films the median was 0.8 too, but that range was 0.5 to 1.6, and it predicted the changes between one laboratory's films no better than assuming none. In–Zn and In–Ga–Zn oxides read 0.45 to 0.75, and no oxide of Hf or Zr could be checked. Other temperatures are nearly unchecked, and the cold values can be much lower still, as Si₃N₄'s was at 100 K.", "at_300_k_w_per_m_k": 1.0, "along_x_y_and_z_at_300_k_w_per_m_k": [0.929, 1.11, 0.972], "by_temperature_w_per_m_k": {"100 K": 0.455, "150 K": 0.663, "200 K": 0.816, "250 K": 0.925, "300 K": 1.0, "400 K": 1.1, "500 K": 1.16, "600 K": 1.19}}, "dielectric_response": {"method": "Perturbation theory in r²SCAN+rVV10 by our DFT code, on a shifted 2×2×2 mesh, with the ions' part from the harmonic modes at Γ. One soft mode can dominate that part in a cell.", "known_error": "These weren't themselves checked against measurements. In 356 oxide cells both constants were a median 2% above those of a method in VASP, whose static constant erred by about 25% against measured oxides. That one was 1.6 to 1.8 times too high for five of nine films with much La or Zr, and only 0.4 to 0.6 of the four highest measured constants, those of Nb₂O₅, SrTa₂O₆, LaLuO₃ and a bismuth borate.", "electronic_dielectric_constant": 4.88, "static_dielectric_constant": 23.6, "mean_born_charges_e": {"O": -2.56, "Ti": 4.88, "Zr": 5.34}}, "run_times": ["r²SCAN+rVV10 relaxation, perturbation theory with a field and Allen–Feldman sums in our DFT code (99 atoms): 477 s on 16 vCPUs (AMD EPYC)."]}